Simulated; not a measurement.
{"formula": "CaZnGe2O6", "space_group": "C2/c", "property": "point defect", "of": {"defect": "F on O's site", "site": ["O", "8f", 0.1372, 0.2631, 0.6564]}, "method": {"name": "r²SCAN supercell at one k-point, searched from several starting structures in PBEsol, corrected for its size, and set against HSE06's band edges", "program": "VASP 6.6.1, with our DFT code for the band edges and the permittivity, and pydefect 0.10.1 for the correction"}, "notes": ["The remaining notes are on the crystal's structure and ground state.", "The gap in r²SCAN is typically 20 to 30% too narrow, by our tests."], "caution": "Some of these results are doubtful; see the notes after them.", "values": {"host_band_gap_eV": 4.5, "stable_charges": null, "transition_levels": [{"charges": "+1/0", "above_valence_band_eV": null, "below_conduction_band_eV": null}, {"charges": "0/-1", "above_valence_band_eV": null, "below_conduction_band_eV": null}], "formation_energy_with_fermi_level_at_valence_band_top_eV": {"+1": -2.03, "0": null, "-1": 5.41}, "formation_energy_with_fermi_level_in_mid_gap_eV": 0.22, "growth_for_these_energies": {"favours_the_defect": "most", "chemical_potentials_from_elements_at_0_K_eV": {"F": -4.23, "O": -2.8}, "in_equilibrium_with": ["the phases into which the crystal would decompose, in its place", "elemental Ge", "solid CaGe₂O₅ from the Materials Project", "solid CaGeO₃ from the Materials Project", "solid CaF₂ from the Materials Project"]}, "unpaired_electrons": {"+1": 0, "0": 1, "-1": 0}}, "structure": {"cell": {"a": 10.173, "b": 8.958, "c": 5.434, "beta": 105.26}, "sites": [["Ca", "4e", 0, 0.1956, 0.25], ["Zn", "4e", 0, 0.5916, 0.25], ["Ge", "8f", 0.2157, 0.0986, 0.7732], ["O", "8f", 0.1085, 0.4076, 0.1343], ["O", "8f", 0.1372, 0.2631, 0.6564], ["O", "8f", 0.1413, 0.0294, 0.0153]], "relaxed_in": "r²SCAN", "starting_structure": "a measured one from the Crystallography Open Database"}, "ground_state": {"method": "r²SCAN", "program": "our DFT code", "energy_above_hull_meV_per_atom": 10, "magnetic_order": "none"}, "notes_on_the_results": {"notes": ["Charges from +1 to −1 were calculated, in a supercell of 80 atoms whose images lie 10.2 Å apart. There, at one mean-value k-point, away from Γ, VASP relaxed 14 defect structures with PBEsol, and then, with r²SCAN, the best at each charge that the defect held. A relaxation stops, often at its first step in the second functional, once it is predicted to gain under 4 meV more in the first or 8 meV in the second, and that gain is counted. One that runs out of steps may have up to 50 meV left. The size correction (after Kumagai and Oba) uses a static permittivity of 9.9 to 10.4 by axis. Of three sites it is on the one that is lowest at a charge of +1, by 0.46 and 1.15 eV in PBEsol. Its other charges were started only there, and on another site its levels may differ.", "Aligned by the mean electrostatic potential, HSE06's valence-band top lies 0.88 eV below r²SCAN's, and its conduction-band bottom 0.34 eV above r²SCAN's, whose gap is 3.28 eV with the supercell's settings. Unless it is said below, a deep level stays put while those edges move, so its depth changes by that edge's shift.", "At a charge of +1, it has 1 Ge at 1.82 Å, 1 Zn at 2.44 Å and 1 Ca at 2.47 Å, where O had 1 Ge at 1.72 Å, 1 Zn at 2.07 Å and 1 Ca at 2.36 Å. At a charge of −1, it has 3 Ge at 2.08 to 2.67 Å, 2 O at 2.40 to 2.50 Å and 2 Ca at 2.45 to 2.87 Å, where O had 1 Ge at 1.72 Å, 1 Zn at 2.07 Å and 1 Ca at 2.36 Å (of which 1 Zn is now 2.93 Å away), and lies 1.2 Å off the site. At a charge of 0 the defect has the localised electron. 36% of its orbital is on one Ge, with 27% in all on two O and 13% on one F nearby. The Ge's 3 bonds to O, of 1.71 to 1.77 Å, lengthen by between 0.07 and 0.10 Å, and its bond to F, of 1.82 Å, lengthens by 0.23 Å. The Ge moves 0.31 Å relative to those neighbours.", "These energies put the crystal 10 meV per atom above its competing phases of other formulas, which is within the functional's error, so it is taken as level with them, which narrows the chemical potentials' range or fixes them.", "The following capture's numbers are only for information, and aren't settled, since the energy of one of its two charges isn't. At a charge of 0 the defect can capture a hole from the valence-band top, which frees 3.70 eV. The atoms then move, by 5.0 amu^½ Å in mass-weighted distance, and give 1.94 eV to phonons, so the emission peaks at 1.76 eV. Of that relaxation, 0.37 eV is the correction for the cell's size, mostly for the ions' polarisation beyond it. The motion and its forces are only those within the cell. By the forces that set off that motion, the phonons' mean energy is 52 meV, and so the Huang–Rhys factor is 37. That makes the band 0.75 eV wide at half its height in the cold, and 0.86 eV at 300 K. The two states' parabolas cross 0.40 eV up, which is the classical barrier to capture without light. Any error in HSE06's gap passes into these energies.", "At a charge of 0 the electron is loosely trapped. In our tests such ones came out up to 1.1 eV deeper than in HSE06, so that charge's energy and levels aren't settled.", "These numbers aren't settled, and are only for information. The charges that came out stable are +1, 0 and −1. With the Fermi level at the valence-band top, the formation energy came out at 1.67 eV at a charge of 0. A localised carrier's energy is from an orbital of the distorted cell without it, and moves with its band edge from r²SCAN to HSE06. Counted from the valence-band top, the runs put the level (+1/0) at 3.70 eV and the level (0/−1) at 3.74 eV.", "F₂ and O₂ are taken as no richer than at 1000 K and 1 bar, and all else is at 0 K. With the Fermi level less than 2.03 eV above the valence-band top its energy is below zero, so it would form until it had pushed the Fermi level back.", "Only the nearest neighbours are listed, so longer bonds may be left out. HSE06 often makes so wide a gap too narrow, by a few tenths of an eV or, in the widest, by over 2 eV, so levels may lie further from one edge or both than is given, and one just inside the true gap may be missed. The edges' error also passes into the formation energies of charged states, and of those with a shallow or localised carrier."], "on_the_method": {"known_error": "Twenty donors' levels were 0.15 eV from measured ones on average, but the seven deeper than 0.1 eV were 0.4 off and the worst 1.4; formation energies were 0.5 eV off for Schottky and Frenkel pairs, nearly all in halides, and a like calculation of neutral oxygen vacancies was 0.8 eV off."}}, "run_times": {"this_property": ["Our DFT code, r²SCAN single point (20 atoms, 45 k-points): 20 s on 4 vCPUs (Intel Xeon Platinum 8488C).", "Our DFT code, HSE06 single point with band energies (20 atoms, 30 k-points, bands at 1 k-point): 74 s on 16 vCPUs (Intel Xeon).", "Our DFT code, r²SCAN single point with band energies (20 atoms, 90 k-points, bands at 4 k-points): 11 s on 4 vCPUs (AMD EPYC).", "Our DFT code, r²SCAN DFPT Γ-point phonons, permittivity and Born charges with their ground state (20 atoms, 45 k-points, further k-points of its own for the field's response): 44 s on 16 vCPUs (AMD EPYC).", "pydefect, finite-size charge corrections, 16 runs: 2 to 3 s each on 4 vCPUs (AMD EPYC), summing to 41 s.", "Its runs, timed or not, include those on the perfect crystal, and any on an element, but not those behind its hull of competing phases."]}}